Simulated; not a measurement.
{"formula": "Zr6PdAl2", "space_group": "P-62m", "property": "relaxed structure and formation energy", "method": {"name": "r²SCAN", "program": "dft", "known_error": "On alloys and other crystals with few anions or none in our tests, it missed measured formation enthalpies by 0.05 eV per atom and volumes by 1.5% on average. Its competing phases and elements may have used any of our builds. Put on one zero, their energies agreed within 0.13 meV per atom in nine of ten, but about one magnetic run in fifty ended in another state."}, "notes": ["A learned potential took the relaxation's first steps, and DFT finished it. No distortion of lower symmetry was looked for, except any that an order of spins or orbitals brings, so the crystal may be unstable against one.", "The hull is built from a list of measured and predicted phases of these elements, in the same method. Most of those were relaxed by a learned potential and then loosely by DFT, which in a few left the potential's cell as it was.", "In our tests the cohesive energies of 22 transition metals missed by 0.4 eV per atom on average, and a compound carries its elements' errors in proportion.", "The states at the Fermi level are averaged over about 0.1 eV.", "A label such as Zr1 counts that element's sites, in the structure's order.", "The formation energy is relative to ω-Zr (lower in r²SCAN than its usual form), fcc Pd (ferromagnetic in r²SCAN, unlike the real metal; the moments lower that metal by about 10 meV per Pd atom) and fcc Al.", "Our list of phases has no other structure of this formula, so none was compared."], "structure": {"cell": {"a": 8.021, "c": 3.378}, "sites": [["Zr", "3f", 0.4024, 0, 0], ["Zr", "3g", 0.7337, 0, 0.5], ["Pd", "1a", 0, 0, 0], ["Al", "2d", "1/3", "2/3", 0.5]], "relaxed_in": "r²SCAN", "before_relaxation": {"source": "a calculated one from the Alexandria database", "space_group": "P-62m", "cell": {"a": 8.052, "c": 3.366}, "sites": [["Zr", "3f", 0.4018, 0, 0], ["Zr", "3g", 0.7311, 0, 0.5], ["Pd", "1a", 0, 0, 0], ["Al", "2d", "1/3", "2/3", 0.5]]}}, "values": {"formation_energy_eV_per_atom": -0.41, "energy_above_hull_meV_per_atom": 22, "cohesive_energy_eV_per_atom": 5.46, "band_gap_eV": 0.0, "states_at_fermi_level_per_eV_per_atom": 0.99, "unenhanced_sommerfeld_coefficient_mJ_per_K2_per_mol_of_atoms": 2.33, "density_g_per_cm3": 6.24, "volume_Å3_per_atom": 20.91, "magnetic_order": "none", "dimensions_of_bonding": 3, "is_polar": false, "nearest_neighbours_Å": {"Zr–Pd": 2.72, "Zr–Al": 2.97}, "neighbours": {"Zr1": "4 Al at 2.97 Å, 8 Zr (2 at 3.15, 4 at 3.31 and 2 at 3.38 Å) and 1 Pd at 3.23 Å", "Zr2": "2 Pd at 2.72 Å, 2 Al at 2.98 Å and 10 Zr at 3.15 to 3.70 Å", "Pd": "9 Zr (6 at 2.72 and 3 at 3.23 Å)", "Al": "9 Zr (6 at 2.97 and 3 at 2.98 Å)"}, "shortest_distances_of_other_pairs_Å": {"Pd–Pd": 3.38, "Al–Al": 3.38}, "lowest_mixture_of_other_formulas": [{"formula": "Zr3Al", "space_group": "Pm-3m", "share_of_atoms": 0.356, "formation_energy_eV_per_atom": -0.309, "structure_is_from": "the Materials Project"}, {"formula": "Zr2Pd", "space_group": "I4/mmm", "share_of_atoms": 0.333, "formation_energy_eV_per_atom": -0.49, "structure_is_from": "the Materials Project"}, {"formula": "Zr4Al3", "space_group": "P6/mmm", "share_of_atoms": 0.311, "formation_energy_eV_per_atom": -0.512, "structure_is_from": "the Materials Project"}], "energy_above_that_mixture_meV_per_atom": 22}, "notes_on_the_results": {"notes": ["The relaxed crystal is itself among the listed phases, one built by analogy.", "No lower state came from starting with parallel or opposed spins."]}, "run_times": {"relaxation_and_ground_state": ["The learned potential PET-MAD, first guess at the structure, which DFT may not use (9 atoms): 12 s on 4 vCPUs (AMD EPYC).", "r²SCAN single point, 16 runs (9 atoms): from 10 s (275 k-points, light settings) to 42 s (275 k-points, spin-polarised, light settings) on 4 vCPUs (AMD EPYC), summing to 6.2 min.", "r²SCAN single point, 3 runs (18 atoms, spin-polarised, light settings): from 17 s (150 k-points) to 38 s (198 k-points) on 16 vCPUs (AMD EPYC), summing to 81 s.", "r²SCAN relaxation (9 atoms, 275 k-points, 5 steps): 22 s on 4 vCPUs (AMD EPYC).", "r²SCAN relaxation (9 atoms, 540 k-points, 4 steps): 12 s on 16 vCPUs (AMD EPYC).", "r²SCAN single point with band energies (9 atoms, 300 k-points, bands at 118 k-points): 12 s on 16 vCPUs (AMD EPYC).", "Together these used 55 vCPU-minutes."]}}